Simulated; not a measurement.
{"formula": "CaMgAu6", "space_group": "P4/mmm", "property": "Bader charges", "method": {"name": "r²SCAN, with Bader's analysis of the density", "program": "our DFT code", "known_error": "In our tests on over 100 crystals, our DFT code's and VASP's mean charges of an element differed by 0.01 e in the median, and by about 0.3 e at most, in perchlorates, where our DFT code's match a calculation with all the electrons."}, "notes": ["Sites are numbered by element in the order of the structure's list, and are given only where an element's atoms differ by 0.05 e or more.", "A Bader charge is not an oxidation state: in a salt it's usually smaller, and in an alloy it also counts how the atoms share the space.", "Our own script averages the atoms' charges, and gives any maximum of the density on a bond between two like atoms of a non-metal or metalloid to those atoms.", "Electrons between the atoms, as in an electride, count as an atom's unless the density has a maximum there.", "The values leave out spin–orbit coupling."], "structure": {"cell": {"a": 4.208, "c": 8.346}, "sites": [["Ca", "1a", 0, 0, 0], ["Mg", "1b", 0, 0, 0.5], ["Au", "1c", 0.5, 0.5, 0], ["Au", "1d", 0.5, 0.5, 0.5], ["Au", "4i", 0, 0.5, 0.2626]], "relaxed_in": "r²SCAN", "starting_structure": "a calculated one from the Alexandria database"}, "values": {"mean_charges_e": {"Ca": 1.42, "Mg": 1.65, "Au": -0.51}, "charges_of_unlike_sites_e": {"Au1": -0.52, "Au2": -0.46, "Au3": -0.52}, "mean_basin_volumes_Å3": {"Ca": 11.7, "Mg": 5.7, "Au": 21.7}}, "ground_state": {"method": "r²SCAN", "program": "our DFT code", "energy_above_hull_meV_per_atom": 75, "magnetic_order": "none"}, "run_times": {"this_property": ["Our DFT code, r²SCAN single point with Bader charges (8 atoms, 576 k-points): 39 s on 4 vCPUs (Intel Xeon)."]}}